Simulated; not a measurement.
{"formula": "VNi3Al2", "space_group": "P4/mmm", "property": "magnetocrystalline anisotropy and orbital moments", "method": {"name": "r²SCAN with spin–orbit coupling, in the projected form, by second variation, summed by tetrahedra", "program": "dft", "known_error": "On 20 ferromagnetic metals in our tests, given their measured structures and orders, it had the measured easy direction for 16 and the anisotropy constant within a factor of two for 10, but another order can reverse its sign. r²SCAN has no unique form for spins that can tilt. On 60 random magnets with small cells, in the DFT code but with smearing, older PAW data and coarser k-meshes, the spin–orbit part in its multicollinear form, which we trust less, differed from the projected form's by a median of 21%, and had the other sign for 6. In the projected form, second variation came within 10% of self-consistent runs for 56 of the 58 of those that had both."}, "notes": ["The anisotropy is for 0 K, and includes the dipolar energy. We haven't tested the orbital moments against measurements.", "An element's sites are numbered as they come in the structure.", "The remaining notes are on the crystal's structure and ground state.", "r²SCAN can give a metal moments that are too large, or that the real one lacks, and can choose the wrong order."], "caution": "The crystal's structure or ground state is in some doubt; see the notes after the results.", "values": {"anisotropy_constant_MJ_per_m3": -0.05, "anisotropy_energy_meV_per_magnetic_atom": -0.022, "easy_plane_at_right_angles_to": "c", "direction_is_clear_of_the_k_point_error": true, "orbital_moments_μB": {"spins along c": {"V": -0.004, "Ni2": 0.03}, "spins along a": {"V": -0.004, "Ni2": 0.02}}}, "structure": {"cell": {"a": 2.787, "c": 9.198}, "sites": [["V", "1a", 0, 0, 0], ["Ni", "1d", 0.5, 0.5, 0.5], ["Ni", "2h", 0.5, 0.5, 0.1775], ["Al", "2g", 0, 0, 0.3376]], "relaxed_in": "r²SCAN", "starting_structure": "a calculated one from the Alexandria database"}, "ground_state": {"method": "r²SCAN", "program": "dft", "energy_above_hull_meV_per_atom": 32, "magnetic_order": "antiferromagnetic", "kind_of_order_is_decided_in_this_method": false}, "notes_on_the_results": {"notes": ["In the calculated order, spins are parallel out to 8.81 Å, and opposed in all of the V–V pairs at 9.20 Å and in all at 9.61 Å. The real crystal's pattern can be another.", "Spin–orbit coupling is added to the collinear state by second variation. In r²SCAN the spin moments within atomic spheres are V ±1.29, Ni2 ±0.47 μB. The magnetic atoms are taken to be those of V.", "The spins lie in the plane at right angles to c. Along c they cost 0.0221 meV per magnetic atom more, so K = −0.050 MJ/m³, to within about 0.012 from the k-points and how they are summed.", "In meV per magnetic atom, the energy along a less that along c is made of +0.026 from spin–orbit coupling in second variation with smearing, +0.009 from removing the smearing and −0.057 from the dipolar fields between the atoms (without a sample's shape). Half the change in each element's spin–orbit energy is V −0.002, Ni +0.029, Al −0.001. That splits what two elements cause together equally between them, and would add up to the first part if second order were exact.", "Orbital moments are means over a site's atoms, projected on orthogonalised (Löwdin) atomic orbitals, in second variation, and positive where parallel to the atom's spin.", "The dipolar part is summed over the spin density of the run without spin–orbit coupling. It leaves out each atom's field on itself, taking an atom to be all the points that lie nearest to it. With touching spheres as the atoms, it would be −0.058 meV per magnetic atom, in place of −0.057.", "In its projected form, r²SCAN sees the spin density only along the direction that is being tested, so a tilt of the spins away from that direction has no exchange field.", "The finest k-mesh has 2,704 points. The directions' energies are summed on it by tetrahedra, which have no smearing but converge more slowly with the k-mesh. The density, the spin and orbital moments and the elements' shares have a Gaussian smearing of 0.1 eV. The PAW data and the cutoff, of 528 eV, are the defaults of the DFT code.", "The remaining notes are on the crystal's structure and ground state.", "The magnetic order is undecided, since the lowest states are too close to rank with confidence."]}, "run_times": {"this_property": ["r²SCAN single point (12 atoms, 338 k-points, spin-polarised): 45 s on 4 vCPUs (Intel Xeon).", "NumPy and SciPy, dipolar sum over the spin density: 8 s on 4 vCPUs (Intel Xeon).", "r²SCAN single point with force-theorem magnetic anisotropy, continued from the converged state, 2 runs (12 atoms, 338 k-points, spin-polarised): 77 s and 4.8 min (2,704-point k-mesh for the non-self-consistent bands) on 4 vCPUs (Intel Xeon).", "Together these used 28 vCPU-minutes."]}}